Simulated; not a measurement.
{"formula": "Sr4Sb2O9", "space_group": "P2_1/c", "property": "refractive index and optical absorption", "method": {"name": "r²SCAN by independent particles, moved to HSE06's gap, without excitons, local fields, phonons or spin–orbit coupling", "program": "dft", "known_error": "In our tests on 54 crystals with direct gaps over 1.2 eV, it missed the refractive index measured below the gap by 3% on average, while Abbe numbers were about a quarter too high, and absorption near the edge was often only half the measured."}, "notes": ["If p, d or f levels of Sb form a band edge, spin–orbit coupling mixes them, which can brighten a weak or forbidden transition, though not one that parity forbids.", "The onsets share the error of HSE06's gap. In our tests on 31 oxides and halides of Zn, Cd, Ga, In, Ge, Sn or Sb, HSE06's gap was nearly always narrower than the measured one, by 0.55 eV on average.", "The remaining notes are on the crystal's structure and ground state.", "The gap in r²SCAN is typically 20 to 30% too narrow, by our tests."], "values": {"refractive_index_at_long_wavelengths": 1.88, "electronic_permittivity": 3.53, "refractive_index_at_589_nm": 1.91, "refractive_index_at_589_nm_by_polarisation": {"along b": 1.91, "at 45° from c": 1.91, "at 20° from a": 1.92}, "birefringence_at_long_wavelengths": 0.013, "birefringence_at_589_nm": 0.015, "abbe_number": 36, "onset_of_direct_absorption_at_1_per_μm_eV": 4.26, "onset_above_band_gap_eV": 0.49, "onset_of_direct_absorption_at_10_per_μm_eV": 4.76, "direct_absorption_at_589_nm_per_μm": 0, "efficiency_of_an_ideal_solar_cell_0.5_μm_thick_by_direct_absorption_percent": 0.0}, "structure": {"cell": {"a": 8.27, "b": 5.916, "c": 19.408, "beta": 114.97}, "sites": [["Sr", "4e", 0.0737, 0.0323, 0.832], ["Sr", "4e", 0.247, 0.5454, 0.9901], ["Sr", "4e", 0.3409, 0.0031, 0.3334], ["Sr", "4e", 0.4229, 0.0445, 0.1674], ["Sb", "2a", 0, 0, 0], ["Sb", "2b", 0.5, 0, 0], ["Sb", "4e", 0.169, 0.5084, 0.1606], ["O", "4e", 0.0216, 0.7244, 0.0657], ["O", "4e", 0.0416, 0.0213, 0.3195], ["O", "4e", 0.042, 0.2057, 0.0897], ["O", "4e", 0.2643, 0.5191, 0.5253], ["O", "4e", 0.272, 0.722, 0.7206], ["O", "4e", 0.2914, 0.1932, 0.7467], ["O", "4e", 0.3478, 0.0352, 0.624], ["O", "4e", 0.366, 0.6572, 0.4042], ["O", "4e", 0.4217, 0.2167, 0.4474]], "relaxed_in": "r²SCAN", "starting_structure": "a guess, made by putting other elements into another crystal's structure, and relaxing or resizing it with learned potentials"}, "ground_state": {"method": "r²SCAN", "program": "dft", "energy_above_hull_meV_per_atom": 11, "magnetic_order": "none"}, "notes_on_the_results": {"notes": ["Every transition is moved up by 1.01 eV, which makes the least direct gap 3.83 eV, as in HSE06. The band gap in HSE06 is 3.77 eV, and without phonons nothing is absorbed between the two.", "The transition across r²SCAN's least direct gap, at Γ, is forbidden or nearly so: its Kane energy 2|p|²/m is under 0.01 eV. The first transition at that point whose mean Kane energy is 1 eV or more lies 0.65 eV higher.", "Direct absorption that is under 1 per μm, but can still matter in a thick piece, begins at the least direct gap of 3.83 eV.", "The polarisations' onsets lie close together: their spread, from where one reaches 1 per μm to where all do, is 0.08 eV.", "Up to 11 eV, the mean ε₂, smoothed by 0.1 eV, has peaks of 1.1 at 5.0 eV, 1.8 at 7.0 eV and 6.0 at 9.7 eV."]}, "run_times": {"this_property": ["HSE06 single point with band energies (60 atoms, 12 k-points, bands at 6 k-points): 51 s on 32 vCPUs (AMD EPYC).", "r²SCAN single point with independent-particle optics (60 atoms, 24 k-points, 12-point k-mesh for the optics, 510 bands, k·p interpolation between the k-points): 74 s on 16 vCPUs (AMD EPYC).", "r²SCAN single point with independent-particle optics (60 atoms, 24 k-points, 1 k-point for the optics, 174 empty bands): 41 s on 16 vCPUs (AMD EPYC).", "Together these used 58 vCPU-minutes."]}}